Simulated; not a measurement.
{"film": "amorphous In–Ga–Zn oxide (In:Ga:Zn = 5:1:6)", "defect": "one H in an oxygen vacancy", "method": "Plane-wave PAW DFT in VASP 6.6.1, with the potentials In_d, Ga_d_GW, Zn, O and H, at 450 eV, in a periodic amorphous cell of about 72 metal atoms, made self-consistent at the one k-point (¼, ¼, ¼). Each run begins with a rough one in PBEsol, which in a charged cell gives a BRMIX warning, as it starts from neutral atoms. Every run is a single point at a structure that r²SCAN relaxed in our DFT code, in a cell that a learned potential had quenched. A defect's structure is a minimum from a search about one site. It needn't be the lowest there, nor its charge the stable one. The cell has one defect for about 100 O, and a uniform background cancels any charge. Its O are matched to the perfect film's by the least movement, which also names any vacant site, and a distance from the defect is from the nearest of that site and its H. r²SCAN and LAK are meta-GGAs, and HSE06 is a screened hybrid. A quadrupole coupling, as NMR sees it, is C_Q = eQV_zz/h, where V_zz is the largest principal value in size of the electric field gradient at the nucleus, with the atoms at rest and no spin. η is that tensor's asymmetry, from 0 to 1, and near 1 the sign of C_Q means little. Q is 2.85783 for ²H, −25.58 for ¹⁷O, 772 for ¹¹⁵In, 107 for ⁷¹Ga and 122 for ⁶⁷Zn, in mb (Pyykkö, Mol. Phys. 116, 1328, 2018), the last good to 8%. The cores are frozen, so their polarisation is left out. The atoms described are any H, any hydroxyl's O, the nearest metal to any H on metal and, where electrons are trapped, the nearby metal or pair of metals whose spheres gain most s electrons in r²SCAN. Beside an H, those must also match the metals that hold the electrons in our DFT code. If that leaves no O or no metal, the most changed one is added, which is that within 4 Å whose 1s level the defect moves most, up or down. In, Ga and Zn count as bonded to O within 2.65, 2.35 and 2.5 Å, and to H within 2.45, 2.2 and 2.25, and H to O within 1.3.", "film's_making": "The film is modelled by 7 cubic, periodic and stoichiometric cells of 162 atoms, with no surface and no hydrogen of their own. A learned potential cooled each from a melt, at 10 K/ps from 1,900 to 700 K, at no pressure. 1 more of this film's cells was dropped for beginning to crystallise. r²SCAN relaxed the cells to zero pressure, though a cube keeps a shear stress of about 1 GPa, and aged them: it put a vacancy (neutral, and +2) or a proton at each O, or a hydride beside each metal atom, relaxed, undid that and relaxed again, and kept any form that was over 0.04 eV lower with no O–O or metal–metal bond. A wider search can still find lower ones. A sputtered or ALD film isn't made so, and its structure may differ.", "known_errors": "Against PySCF's r²SCAN with all electrons in 11 small molecules, the gradients at In, Ga and Zn were on average 10 to 12% too small with the usual potentials, and 2 to 4% with semicore ones, which free the next s and p shells. With either they were about 4% too small at O, and 3% too large at H. In four cells of amorphous InGaZnO₄, semicore potentials raised In's by 10%, Ga's by 9% and Zn's by 4%. No value here is corrected for that. In five defects' cells with the usual potentials, a cutoff of 600 eV or four k-points moved an element's in r²SCAN by under 1% on average. No larger cell was tried, and no second code has repeated a film.", "lab_check": "Against seven measured couplings of Zn, Ga and O in crystalline oxides and hydroxides, r²SCAN's median miss was 20%, which misses our bar of 15%, LAK's 20% and HSE06's 18%. r²SCAN's were 20 to 26% too small at three Ga, 43% at the one Zn, and up to 17% too large at three O. With semicore potentials, which we tried afterwards, its median miss was 18%. We found none at In or H, or in a film.", "series": "Quadrupole couplings: single H atoms in oxygen vacancies in amorphous In–Ga–Zn oxide (In:Ga:Zn = 5:1:6)", "cell": {"name": "cell 6, site 130", "atoms_with_no_defect": "In30 Ga6 Zn36 O90", "side_Å": 12.75, "film's_density_g/cm³": 6.14}, "charge": "+1", "hydrogen_is": "H on metal", "metals_about_the_vacant_site_in_the_perfect_film": "InZn2", "atoms_within_4_Å_of_the_defect_or_described_below,_by_their_numbers_in_this_cell,_xyz_in_Å": "the vacant site: 0.39 -0.39 0.21; H 161: 0.00 0.00 0.00; Zn 68: 0.39 1.50 0.54; Zn 56: -1.37 -0.98 -0.44; In 15: 1.83 -1.74 -0.97; O 126: -0.31 -2.10 -1.58; O 150: -1.26 -2.37 1.05; Zn 61: 0.80 -2.33 2.19; O 118: 3.31 -0.65 0.04; O 146: 1.45 -3.12 0.53; O 78: 1.88 2.23 -0.55; O 149: -1.11 2.77 0.01; O 137: 1.28 1.58 2.27; Zn 45: -1.63 -1.03 2.45; O 101: -3.09 -0.15 -0.18; O 95: -1.88 0.92 2.30; Zn 65: -2.62 1.60 0.62; Zn 39: 2.49 0.95 -1.90; O 105: -0.04 -1.09 3.54; O 159: 2.14 -0.72 -2.76; In 7: -0.33 -3.96 -0.31; In 25: -0.20 1.07 3.77; O 103: 1.20 1.72 -3.31", "about_this_form": ["The film doesn't go back once this defect is undone, so its changes include a lasting rearrangement."], "nuclei": [{"nucleus": "²H of atom 161", "is": "an H on metal", "neighbours_(and_how_many_O_each_metal_has)": "Zn at 1.64 Å (3 O), Zn at 1.74 Å (3 O); nearest O at 2.65 and 2.88 Å", "C_Q_MHz": {"r²SCAN": 0.072, "LAK": 0.074, "HSE06": 0.074}, "η": {"r²SCAN": 0.25, "LAK": 0.25, "HSE06": 0.25}}, {"nucleus": "¹⁷O of atom 103", "is": "the most changed O within 4 Å", "neighbours_(and_how_many_O_each_metal_has)": "Zn at 2.00 Å (4 O), Zn at 2.06 Å (5 O), Zn at 2.06 Å (4 O), In at 2.14 Å (5 O)", "from_the_defect_Å": 3.92, "in_the_perfect_film": "Zn at 1.98 Å (4 O), Zn at 2.00 Å (4 O), Zn at 2.02 Å (4 O), In at 2.19 Å (5 O)", "moved_from_there_Å": 0.75, "in_the_perfect_film_in_r²SCAN": {"C_Q_MHz": 2.78, "η": 0.76}, "C_Q_MHz": {"r²SCAN": 3.71, "LAK": 3.49, "HSE06": 3.9}, "η": {"r²SCAN": 0.79, "LAK": 0.78, "HSE06": 0.78}}, {"nucleus": "⁶⁷Zn of atom 68", "is": "the nearest metal to an H on metal", "neighbours": "O at 1.94, 1.98 and 2.03 Å; H at 1.64 Å; nearest metal Zn at 2.87 Å", "from_the_defect_Å": 1.64, "in_the_perfect_film": "O at 1.90, 1.98, 1.99 and 2.00 Å; nearest metal Zn at 2.75 Å", "moved_from_there_Å": 0.11, "in_the_perfect_film_in_r²SCAN": {"C_Q_MHz": -12.9, "η": 0.78}, "C_Q_MHz": {"r²SCAN": 10.3, "LAK": 10.4, "HSE06": 10.7}, "η": {"r²SCAN": 0.86, "LAK": 0.86, "HSE06": 0.87}}], "other_atoms_within_4_Å": {"columns": "the atom (and its neighbours), its distance from the defect in Å, C_Q in MHz in the perfect film in r²SCAN, the same here in r²SCAN, LAK and HSE06, and η here in r²SCAN", "rows": ["Zn 56 (3 O and 1 H, was 4 O) 1.74 28.1 -26.8 -26.9 -28.1 0.15", "In 15 (5 O) 2.30 207 294 294 311 0.83", "O 126 (In2Zn2, was InZn3) 2.58 1.13 1.46 -1.41 1.46 0.87", "O 150 (In2Zn3) 2.71 2.65 1.79 1.68 1.93 0.65", "Zn 61 (5 O) 2.80 -22.5 22.9 23.3 -23.1 0.94", "O 118 (In3) 2.93 3.68 5.48 5.00 5.83 0.50", "O 146 (In2Zn, was In3Zn) 2.94 1.03 2.40 2.20 2.46 0.05", "O 78 (InZn3) 2.96 2.51 -1.94 -1.83 -1.97 0.71", "O 149 (In2Zn2) 2.98 -2.69 2.44 2.25 2.63 0.51", "O 137 (In2Zn, was In2Zn2) 2.98 4.47 4.42 4.05 4.68 0.93", "Zn 45 (4 O) 3.09 26.3 21.8 22.2 22.2 0.44", "O 101 (Zn4) 3.10 -2.14 -2.21 -2.16 -2.24 0.46", "O 95 (In2Zn2) 3.11 1.52 2.02 1.89 2.14 0.86", "Zn 65 (4 O) 3.13 29.6 28.3 28.8 28.4 0.19", "Zn 39 (4 O) 3.27 24.5 26.1 26.6 26.4 0.56", "O 105 (InZn3) 3.43 1.63 2.08 1.92 2.21 0.26", "O 159 (In2Zn2) 3.46 -3.27 -3.80 -3.63 -3.96 0.71", "In 7 (6 O) 3.68 -63 -82 -82 -87 0.25", "In 25 (6 O) 3.90 137 103 102 109 0.19"]}, "run_times": ["r²SCAN ground state, with core levels and field gradients, in VASP, 2 runs (162 atoms): 634 to 640 s each on 16 vCPUs (AMD EPYC, Intel Xeon).", "LAK ground state, with core levels and field gradients, in VASP (162 atoms): 713 s on 16 vCPUs (Intel Xeon).", "HSE06 ground state, with core levels and field gradients, in VASP (162 atoms): 2,430 s on 16 vCPUs (AMD EPYC)."]}